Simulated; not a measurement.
{"material": "amorphous SiO₂/largely crystalline HfO₂ with an oxide layer of 50% Mo and 50% Pm", "family": "dipole layers between amorphous silica and largely crystalline hafnia", "design": {"dopant": "Mo", "codopant": "Pm", "share": 50}, "added_cations_1e14_per_cm2": {"Mo": 3.63, "Pm": 3.63}, "method": "Learned potentials made this structure. NEP89 quenched the two films, and PET-MAD relaxed them, and then, with every mass set to 25 u, melted the middle of the stack at 5000 K, held it at 3200 K for 4.5 ps, cooled it to 1400 K in 9 ps and then to 100 K, and relaxed it. r²SCAN in our DFT code at 500 eV (PAW, Γ point, dipole correction) then relaxed it for up to 12 steps, towards 0.12 eV/Å. Atoms tagged 0 stayed where the potentials put them, and those tagged 2 moved as one body. The undoped stacks' and crystalline oxides' values were calculated beforehand in our DFT code, with the same PAW files. A threshold shift is the vacuum step of a blank, which is the same stack with a layer of HfO₂, less this stack's. The learned potential is poor for open 4f shells, so it melted La in place of Pm, and only the DFT relaxation tells the two apart. There Pm is trivalent, with its 4f electrons held in the core, so their levels are left out of the gap.", "check_against_measurements": "This method missed its check: for six elements, differences between mean shifts were 0.32 V off, where 0.25 was allowed and predicting no change gives 0.44. That supports a large change's direction, and not its size. The other quantities are unchecked. No measured shift was compared for Mo. No measured shift was compared for Pm.", "limits": "There is no silicon channel, gate metal or fixed charge, and the layer was put at the interface by hand. The potentials have no explicit long-range electrostatics. PET-MAD's energies favour large dipoles more than r²SCAN's do, so it probably exaggerates differences between layers. The slab's free faces can set its gap. The melt's height is fixed by an assumed volume for each oxide, which the added thickness mostly repeats.", "note": "This is one small glass. Its step scatters from glass to glass by 0.6 to 1.2 V, depending on the layer, so only the mean of many is a prediction. A state's shares are as our DFT code divides it among the atoms, and another division would give other shares.", "caution": "Some of these results are doubtful; see the notes after them.", "zero_of_the_shifts": "The blank only adds HfO₂ to HfO₂, which should shift nothing, yet its vacuum step lies 0.26 ± 0.05 V from that of the stack with no layer, for an unknown cause. So the zero of these shifts is unsure by about that much, and those from the blank were mostly more negative than the measured ones.", "threshold_shift_of_all_cells_V": {"mean": -0.366, "standard_error": 0.074, "cells": 124, "mean_from_the_stack_with_no_layer": -0.095}, "r2SCAN": {"vacuum_step_hafnia_less_silica_eV": -1.982, "slab_gap_eV": 2.987, "highest_filled_state_shares": {"Si": 0.03, "O": 0.95, "Hf": 0.0, "Mo": 0.0, "Pm": 0.02}, "lowest_empty_state_shares": {"Si": 0.01, "O": 0.37, "Hf": 0.02, "Mo": 0.58, "Pm": 0.02}, "threshold_shift_V": 0.564, "largest_force_left_eV_per_angstrom": 0.821, "dopants": {"Mo": {"effective_coordination_number": 4.08, "oxygen_bond_angstrom": 1.797, "share_of_its_oxygens_on_Si": 0.28, "share_of_its_oxygens_on_Hf": 0.22}, "Pm": {"effective_coordination_number": 5.76, "oxygen_bond_angstrom": 2.36, "share_of_its_oxygens_on_Si": 0.3, "share_of_its_oxygens_on_Hf": 0.45}}, "Si_O_Si_bridges": 41, "oxygens_on_one_Si": 14, "O_O_bonds": 0}, "structure_from_the_learned_potentials": {"cell_angstrom": [10.5, 10.5, 30.0], "elements": "Si O O Si Si Si Si O O Si Si O Si O O O O O O Si O O Si O O O O Si O Si O Si O O O O O O Si O O O Si O Si O Si Si O Si O Si Si O O Si O O O O O O O Si O Si O O O O O O O O O Hf Hf Hf O O O Hf O Hf O Hf O Hf Hf Hf O O O Hf O O Hf Hf O O Hf Hf O O O Hf O O Hf O O Hf O O O O O Hf Hf O O Hf O O Hf O O Hf Hf O O O O O O O O O O O Hf O O O O O O O O Mo Pm Mo O O O Pm O O O O O O Mo Mo O O O Pm O Pm", "tags": "00011000001101010111011001100101111101110100111110001101111001001010101012121222221222212211211211212121112211121121212211221222211121121121112211111111111111111111111111", "positions_angstrom": [[0.76, 0.581, 5.798], [4.452, 4.374, 7.964], [8.65, 3.185, 6.688], [0.557, 4.288, 15.471], [7.334, 6.942, 10.643], [4.683, 7.5, 6.498], [5.706, 1.906, 5.891], [0.191, 9.733, 6.505], [2.17, 0.05, 5.146], [8.631, 1.666, 6.098], [5.615, 9.175, 10.53], [4.525, 7.962, 10.371], [9.533, 9.768, 7.648], [5.557, 5.293, 17.761], [4.379, 6.017, 5.885], [10.216, 4.011, 11.372], [1.183, 1.844, 6.724], [0.122, 1.617, 12.691], [4.783, 8.011, 13.594], [9.089, 4.634, 10.396], [5.341, 3.475, 5.626], [5.65, 10.032, 9.158], [5.772, 6.842, 18.252], [3.704, 10.429, 7.401], [3.813, 7.754, 7.854], [3.468, 1.542, 12.014], [0.474, 9.454, 11.526], [9.352, 4.511, 7.291], [2.787, 3.875, 5.988], [10.059, 3.092, 12.724], [4.206, 8.718, 5.508], [6.401, 4.415, 14.506], [10.306, 9.911, 9.06], [5.209, 5.515, 14.699], [2.259, 10.326, 15.698], [7.541, 0.785, 13.964], [7.197, 1.58, 5.348], [7.124, 8.562, 10.856], [3.199, 4.396, 9.121], [5.043, 1.278, 13.897], [8.646, 0.603, 7.341], [3.146, 3.587, 10.552], [1.56, 3.396, 6.935], [2.054, 3.38, 8.48], [3.285, 7.577, 9.356], [6.277, 6.318, 11.712], [1.064, 9.863, 10.107], [2.912, 1.934, 10.552], [2.119, 8.682, 9.615], [7.62, 7.162, 7.647], [9.89, 1.242, 5.105], [4.726, 0.668, 8.431], [4.984, 1.083, 12.308], [2.028, 4.051, 15.99], [8.622, 8.436, 7.644], [7.11, 3.17, 11.965], [6.997, 6.722, 9.076], [4.092, 1.558, 9.538], [6.321, 3.224, 15.538], [9.582, 4.357, 8.887], [0.354, 4.46, 6.656], [6.222, 1.884, 11.581], [4.675, 0.869, 5.171], [4.265, 4.461, 6.34], [7.638, 3.89, 10.616], [3.661, 10.243, 5.776], [2.886, 5.975, 9.468], [8.454, 5.859, 7.062], [1.709, 0.9, 10.151], [5.608, 1.663, 7.508], [8.787, 6.211, 10.807], [6.298, 7.531, 6.76], [4.919, 5.008, 21.132], [6.551, 1.518, 24.892], [7.763, 9.078, 20.253], [5.113, 1.517, 23.367], [6.185, 10.405, 20.584], [10.368, 5.013, 23.362], [6.225, 10.266, 23.08], [8.996, 5.012, 24.831], [3.699, 6.773, 22.887], [10.363, 1.517, 23.364], [5.934, 10.414, 18.694], [5.11, 8.519, 23.372], [3.697, 10.27, 22.884], [7.698, 10.266, 24.465], [8.957, 3.257, 22.879], [6.25, 4.531, 19.562], [7.701, 6.765, 24.465], [7.702, 3.262, 24.463], [10.031, 8.297, 21.154], [1.926, 8.762, 17.603], [3.74, 8.522, 24.844], [0.837, 8.136, 19.29], [10.136, 5.025, 21.252], [8.951, 6.767, 22.88], [3.01, 10.265, 20.881], [9.319, 10.284, 20.747], [1.299, 8.518, 24.892], [10.126, 9.719, 15.387], [2.448, 6.767, 24.469], [0.915, 4.898, 19.68], [6.234, 3.266, 23.071], [10.075, 9.08, 17.976], [4.867, 8.952, 21.209], [3.559, 3.151, 20.746], [0.984, 3.265, 23.072], [6.557, 5.013, 24.892], [1.052, 1.581, 19.432], [2.229, 1.659, 21.147], [3.381, 6.012, 12.446], [2.45, 3.265, 24.466], [4.849, 3.157, 19.213], [2.32, 8.336, 20.83], [0.977, 6.767, 23.079], [4.516, 7.218, 19.174], [0.975, 10.268, 23.078], [8.676, 6.631, 20.704], [2.446, 10.268, 24.468], [8.992, 8.517, 24.835], [10.197, 3.252, 19.237], [8.995, 2.397, 17.625], [3.741, 1.518, 24.841], [3.706, 3.264, 22.883], [8.718, 2.99, 20.776], [6.226, 6.768, 23.081], [1.304, 5.014, 24.892], [10.362, 8.518, 23.364], [5.117, 5.014, 23.368], [9.991, 6.497, 19.208], [2.218, 3.304, 19.065], [4.796, 1.338, 21.24], [8.948, 10.268, 22.878], [7.685, 4.782, 21.009], [7.64, 1.29, 21.077], [6.552, 8.516, 24.895], [0.21, 3.95, 13.927], [9.194, 0.891, 19.014], [1.299, 1.52, 24.893], [3.007, 0.465, 18.997], [3.438, 6.662, 20.718], [2.377, 4.895, 21.075], [3.745, 5.016, 24.837], [8.991, 1.512, 24.837], [7.836, 5.234, 14.571], [5.194, 10.07, 11.791], [7.053, 6.557, 19.298], [0.841, 10.152, 20.079], [4.797, 1.381, 16.452], [6.352, 1.067, 15.247], [9.566, 10.174, 13.015], [4.902, 6.431, 13.022], [7.812, 1.228, 16.574], [9.869, 3.683, 16.403], [6.181, 9.878, 15.687], [4.012, 3.433, 16.977], [2.037, 6.46, 19.129], [6.129, 4.035, 12.945], [10.23, 1.64, 21.268], [8.422, 2.967, 12.891], [0.197, 5.961, 15.452], [9.115, 7.636, 13.603], [0.83, 10.021, 16.646], [9.048, 6.554, 14.937], [7.667, 3.253, 18.892], [8.446, 7.427, 16.262], [5.968, 7.97, 17.188], [4.184, 9.741, 17.232], [0.559, 1.212, 17.355], [7.803, 9.467, 17.569]]}, "structure_after_r2SCAN": {"cell_angstrom": [10.5, 10.5, 30.0], "elements": "Si O O Si Si Si Si O O Si Si O Si O O O O O O Si O O Si O O O O Si O Si O Si O O O O O O Si O O O Si O Si O Si Si O Si O Si Si O O Si O O O O O O O Si O Si O O O O O O O O O Hf Hf Hf O O O Hf O Hf O Hf O Hf Hf Hf O O O Hf O O Hf Hf O O Hf Hf O O O Hf O O Hf O O Hf O O O O O Hf Hf O O Hf O O Hf O O Hf Hf O O O O O O O O O O O Hf O O O O O O O O Mo Pm Mo O O O Pm O O O O O O Mo Mo O O O Pm O Pm", "tags": "00011000001101010111011001100101111101110100111110001101111001001010101012121222221222212211211211212121112211121121212211221222211121121121112211111111111111111111111111", "positions_angstrom": [[0.76, 0.581, 5.798], [4.452, 4.374, 7.964], [8.65, 3.185, 6.688], [0.75, 4.041, 15.633], [7.343, 6.871, 10.626], [4.683, 7.5, 6.498], [5.706, 1.906, 5.891], [0.191, 9.733, 6.505], [2.17, 0.05, 5.146], [8.631, 1.666, 6.098], [5.628, 9.124, 10.5], [4.532, 7.925, 10.35], [9.533, 9.768, 7.648], [6.025, 4.984, 17.682], [4.379, 6.017, 5.885], [10.264, 3.959, 11.45], [1.183, 1.844, 6.724], [0.212, 1.572, 12.824], [4.89, 7.79, 13.562], [9.148, 4.576, 10.434], [5.341, 3.475, 5.626], [5.657, 10.01, 9.14], [6.152, 6.482, 18.349], [3.704, 10.429, 7.401], [3.813, 7.754, 7.854], [3.593, 1.564, 12.108], [0.422, 9.416, 11.533], [9.352, 4.511, 7.291], [2.787, 3.875, 5.988], [10.152, 3.052, 12.83], [4.206, 8.718, 5.508], [6.575, 4.298, 14.65], [10.344, 9.935, 9.043], [5.372, 5.382, 14.849], [2.565, 10.057, 15.921], [7.783, 0.539, 14.109], [7.197, 1.58, 5.348], [7.119, 8.484, 10.836], [3.204, 4.374, 9.13], [5.216, 0.989, 13.994], [8.646, 0.603, 7.341], [3.165, 3.548, 10.557], [1.56, 3.396, 6.935], [2.054, 3.38, 8.48], [3.283, 7.556, 9.355], [6.294, 6.193, 11.659], [1.062, 9.839, 10.136], [2.983, 1.895, 10.639], [2.111, 8.647, 9.646], [7.62, 7.162, 7.647], [9.89, 1.242, 5.105], [4.726, 0.668, 8.431], [5.075, 0.986, 12.387], [2.253, 3.787, 16.086], [8.622, 8.436, 7.644], [7.227, 3.109, 12.071], [7.011, 6.668, 9.059], [4.131, 1.517, 9.59], [6.439, 3.01, 15.561], [9.582, 4.357, 8.887], [0.354, 4.46, 6.656], [6.319, 1.83, 11.739], [4.675, 0.869, 5.171], [4.265, 4.461, 6.34], [7.732, 3.779, 10.696], [3.661, 10.243, 5.776], [2.891, 5.953, 9.477], [8.454, 5.859, 7.062], [1.772, 0.853, 10.275], [5.608, 1.663, 7.508], [8.803, 6.15, 10.816], [6.298, 7.531, 6.76], [5.105, 4.511, 21.363], [6.739, 1.121, 25.05], [7.933, 8.81, 20.246], [5.301, 1.12, 23.524], [6.353, 10.089, 20.68], [10.556, 4.616, 23.52], [6.413, 9.869, 23.237], [9.184, 4.614, 24.988], [3.887, 6.376, 23.045], [10.551, 1.12, 23.521], [6.146, 10.258, 18.806], [5.298, 8.121, 23.53], [3.885, 9.873, 23.042], [7.886, 9.868, 24.622], [9.145, 2.86, 23.037], [6.409, 4.278, 19.7], [7.889, 6.368, 24.622], [7.889, 2.865, 24.62], [10.176, 7.922, 21.302], [2.221, 8.423, 17.753], [3.927, 8.125, 25.002], [1.091, 7.769, 19.352], [10.329, 4.642, 21.392], [9.139, 6.37, 23.037], [3.165, 9.849, 21.058], [9.489, 9.907, 20.878], [1.487, 8.12, 25.049], [10.471, 9.476, 15.453], [2.636, 6.37, 24.626], [1.148, 4.511, 19.821], [6.422, 2.868, 23.229], [10.303, 8.737, 18.057], [5.048, 8.599, 21.292], [3.777, 2.746, 20.87], [1.172, 2.868, 23.229], [6.744, 4.616, 25.05], [1.215, 1.22, 19.615], [2.417, 1.264, 21.31], [3.514, 5.711, 12.576], [2.638, 2.868, 24.623], [4.966, 2.987, 19.233], [2.513, 7.909, 20.956], [1.165, 6.37, 23.236], [5.025, 6.301, 19.547], [1.163, 9.871, 23.236], [8.959, 6.212, 20.829], [2.634, 9.871, 24.626], [9.179, 8.12, 24.992], [10.364, 2.887, 19.414], [9.156, 2.09, 17.789], [3.929, 1.12, 24.998], [3.894, 2.866, 23.041], [8.866, 2.634, 20.933], [6.414, 6.371, 23.238], [1.492, 4.617, 25.049], [10.55, 8.121, 23.522], [5.305, 4.617, 23.525], [10.291, 6.116, 19.34], [2.385, 2.897, 19.247], [5.006, 1.023, 21.394], [9.135, 9.871, 23.035], [7.84, 4.437, 21.172], [7.834, 0.912, 21.241], [6.739, 8.119, 25.052], [0.317, 3.896, 14.058], [9.359, 0.532, 19.126], [1.486, 1.123, 25.051], [3.288, 0.035, 19.214], [3.618, 6.209, 20.909], [2.556, 4.49, 21.255], [3.933, 4.619, 24.994], [9.179, 1.115, 24.995], [8.017, 5.083, 14.8], [5.209, 10.012, 11.769], [7.5, 6.199, 19.306], [1.031, 9.76, 20.223], [4.997, 1.191, 16.586], [6.518, 0.789, 15.34], [9.856, 10.106, 13.264], [5.04, 6.184, 13.082], [7.969, 0.942, 16.722], [10.12, 3.286, 16.535], [6.338, 9.617, 15.822], [4.356, 3.296, 16.963], [2.324, 6.057, 19.258], [6.288, 4.042, 13.049], [10.395, 1.259, 21.411], [8.52, 2.909, 13.021], [0.326, 5.695, 15.82], [9.486, 7.402, 13.805], [1.096, 9.696, 16.801], [9.26, 6.384, 15.163], [7.821, 2.93, 19.065], [8.555, 7.357, 16.38], [6.046, 7.856, 17.583], [4.41, 9.629, 17.39], [0.792, 0.847, 17.546], [7.98, 9.278, 17.756]]}, "notes_on_the_results": {"known_limit": "Where our DFT code holds a lanthanide's 4f shell in the core, it uses pslibrary's PAW files with an added f projector. That projector was set by agreement with VASP, so a repeat in VASP isn't wholly independent. "}, "run_times": ["melt and quench of 2 cells with the learned potential PET-MAD, 64 runs (170 atoms): 2,472 to 7,018 s each on 4 vCPUs (AMD EPYC, Intel Xeon).", "r²SCAN relaxation in our DFT code, 126 runs (170 atoms): 130 to 1,284 s each on 16 vCPUs (AMD EPYC, Intel Xeon).", "HSE06 single point in our DFT code, 4 runs (170 atoms): 498 to 1,972 s each on 16 vCPUs (AMD EPYC, Intel Xeon)."]}